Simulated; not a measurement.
{"formula": "Hf2Pt2AlBi", "space_group": "I-42d", "property": "infrared spectrum", "method": {"name": "r²SCAN, from the harmonic vibrations at Γ and the Born charges", "program": "dft", "known_error": "In our tests of r²SCAN on 200 measured infrared and Raman lines of 41 crystals, half of the frequencies were within 1.6% and nine in ten within 7%, soft ones worst, but no intensity was compared with a measurement."}, "notes": ["By symmetry, the optical modes are 2A1 + 4B1, seen in Raman spectra alone; 4B2 + 10E, seen in both Raman and infrared spectra; and 3A2, seen in neither.", "Only a few kinds of bond are examined in naming a mode's motion, so it may also stretch others.", "The lines are at their harmonic, transverse frequencies. Stability away from Γ wasn't calculated. Intensities are areas, averaged over directions and for a mole of the formula as it's written. A relative one has the largest as 100, and is null where symmetry forbids the line. Brackets give the direction of the field that is absorbed. Only the main shares of the kinetic energy are given.", "The values leave out spin–orbit coupling.", "The remaining notes are on the crystal's structure and ground state.", "In an intermetallic compound, boride, carbide or silicide of a transition metal, the gap in r²SCAN can be too wide as well as too narrow.", "With spin–orbit coupling a gap in r²SCAN is usually too narrow, so it needn't be nearer the real one than the gap without."], "caution": "Some of these results are doubtful; see the notes after them.", "values": {"infrared_active_lines": 14, "strongest_line_cm-1": 164, "its_intensity_km_per_mol": 170, "total_intensity_km_per_mol": 982, "highest_polar_longitudinal_frequency_cm-1": 285, "lines": [{"frequency_cm-1": 78, "symmetry": "E (⊥ c)", "relative_intensity": 4, "raman_active": true, "kinetic_energy": "Bi 44%, Hf 33%, Pt 22%"}, {"frequency_cm-1": 82, "symmetry": "B1", "relative_intensity": null, "raman_active": true, "kinetic_energy": "Bi 55%, Hf 28%, Pt 16%"}, {"frequency_cm-1": 97, "symmetry": "E (⊥ c)", "relative_intensity": 7, "raman_active": true, "kinetic_energy": "Pt 71%, Hf 24%"}, {"frequency_cm-1": 104, "symmetry": "E (⊥ c)", "relative_intensity": 2, "raman_active": true, "kinetic_energy": "Hf 54%, Pt 28%, Bi 17%"}, {"frequency_cm-1": 105, "symmetry": "B2 (∥ c)", "relative_intensity": 20, "raman_active": true, "kinetic_energy": "Pt 56%, Bi 42%"}, {"frequency_cm-1": 108, "symmetry": "E (⊥ c)", "relative_intensity": 2, "raman_active": true, "kinetic_energy": "Hf 45%, Bi 33%, Pt 22%"}, {"frequency_cm-1": 113, "symmetry": "A2", "relative_intensity": null, "raman_active": false, "kinetic_energy": "Pt 77%, Hf 23%"}, {"frequency_cm-1": 114, "symmetry": "A1", "relative_intensity": null, "raman_active": true, "kinetic_energy": "Pt 69%, Hf 31%"}, {"frequency_cm-1": 123, "symmetry": "E (⊥ c)", "relative_intensity": 20, "raman_active": true, "kinetic_energy": "Hf 57%, Pt 25%"}, {"frequency_cm-1": 125, "symmetry": "A2", "relative_intensity": null, "raman_active": false, "kinetic_energy": "Pt 63%, Hf 37%"}, {"frequency_cm-1": 136, "symmetry": "B2 (∥ c)", "relative_intensity": 33, "raman_active": true, "kinetic_energy": "Hf 37%, Pt 32%, Bi 30%"}, {"frequency_cm-1": 139, "symmetry": "B1", "relative_intensity": null, "raman_active": true, "kinetic_energy": "Hf 50%, Pt 42%"}, {"frequency_cm-1": 150, "symmetry": "A1", "relative_intensity": null, "raman_active": true, "kinetic_energy": "Hf 69%, Pt 31%"}, {"frequency_cm-1": 152, "symmetry": "B1", "relative_intensity": null, "raman_active": true, "kinetic_energy": "Bi 42%, Pt 41%, Hf 16%", "motion": "stretches Pt–Bi"}, {"frequency_cm-1": 156, "symmetry": "E (⊥ c)", "relative_intensity": 74, "raman_active": true, "kinetic_energy": "Bi 40%, Pt 33%, Hf 26%", "motion": "stretches Pt–Bi"}, {"frequency_cm-1": 163, "symmetry": "A2", "relative_intensity": null, "raman_active": false, "kinetic_energy": "Pt 60%, Hf 40%"}, {"frequency_cm-1": 164, "symmetry": "E (⊥ c)", "relative_intensity": 100, "raman_active": true, "kinetic_energy": "Hf 71%, Pt 20%"}, {"frequency_cm-1": 171, "symmetry": "B2 (∥ c)", "relative_intensity": 83, "raman_active": true, "kinetic_energy": "Pt 70%, Hf 23%", "motion": "stretches Pt–Bi"}, {"frequency_cm-1": 182, "symmetry": "E (⊥ c)", "relative_intensity": 41, "raman_active": true, "kinetic_energy": "Hf 43%, Pt 37%, Bi 20%", "motion": "stretches Pt–Bi"}, {"frequency_cm-1": 271, "symmetry": "E (⊥ c)", "relative_intensity": 73, "raman_active": true, "kinetic_energy": "Al 94%"}, {"frequency_cm-1": 281, "symmetry": "B2 (∥ c)", "relative_intensity": 47, "raman_active": true, "kinetic_energy": "Al 96%"}, {"frequency_cm-1": 281, "symmetry": "E (⊥ c)", "relative_intensity": 72, "raman_active": true, "kinetic_energy": "Al 91%"}, {"frequency_cm-1": 299, "symmetry": "B1", "relative_intensity": null, "raman_active": true, "kinetic_energy": "Al 94%"}]}, "structure": {"cell": {"a": 6.335, "c": 12.632}, "sites": [["Hf", "8c", 0, 0, 0.245], ["Pt", "8d", 0.2301, 0.25, 0.125], ["Al", "4a", 0, 0, 0], ["Bi", "4b", 0, 0, 0.5]], "relaxed_in": "r²SCAN", "starting_structure": "a calculated one from the Open Quantum Materials Database"}, "ground_state": {"method": "r²SCAN", "program": "dft", "energy_above_hull_meV_per_atom": 0, "magnetic_order": "none"}, "notes_on_the_results": {"notes": ["The second strongest line, at 171 cm⁻¹, is 83% as strong as the strongest, so a small error could make them change places.", "The Born charges, as means over directions and each element's atoms, are 2.53 for Hf, −3.85 for Pt, 1.65 for Al and 0.99 for Bi. A line's dipole needn't follow from the mean Born charges, since their principal values run from 2.01 to 3.04 for Hf."]}, "run_times": {"this_property": ["r²SCAN DFPT Γ-point phonons, permittivity and Born charges with their ground state (12 atoms, 5×5×5 k-mesh, further k-points of its own for the field's response): 3.2 min on 16 vCPUs (Intel Xeon)."]}}